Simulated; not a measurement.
{"formula": "Ag2MgInSe4", "space_group": "I-4", "property": "electric field gradients and quadrupole couplings", "method": {"name": "r²SCAN+rVV10", "program": "dft", "known_error": "In our tests on 74 crystals, 83 quadrupole couplings of various elements lay typically 10% from the measured ones, and within 25% four times in five, though small ones can be far off."}, "notes": ["The gradients are for atoms at rest. Vzz is the tensor's principal value of largest size. A coupling is the size of eQVzz/h, for the isotope's tabulated quadrupole moment Q (Stone, IAEA, INDC(NDS)-0833, 2021). A site's number counts its element's sites in the structure's order.", "Spin–orbit coupling is left out, which can move the gradients at and beside In. In our tests it moved some heavy elements' by next to nothing, and Bi's in Bi₂Se₃ by over half."], "caution": "Some of these results are doubtful; see the notes after them.", "values": {"sites": {"Ag1": {"Vzz_1e21_V_per_m2": -0.56, "asymmetry": 0.0}, "Ag2": {"Vzz_1e21_V_per_m2": 1.45, "asymmetry": 0.0}, "Mg": {"Vzz_1e21_V_per_m2": 0.03}, "In": {"Vzz_1e21_V_per_m2": 0.18, "asymmetry": 0.0, "Vzz_axis": "along c", "isotope": "115In", "quadrupole_coupling_size_MHz": 3.27, "highest_NQR_line_MHz": 0.545}, "Se": {"Vzz_1e21_V_per_m2": 13.1, "asymmetry": 0.75}}}, "structure": {"cell": {"a": 6.064, "c": 11.62}, "sites": [["Ag", "2a", 0, 0, 0], ["Ag", "2c", 0, 0.5, 0.25], ["Mg", "2b", 0, 0, 0.5], ["In", "2d", 0, 0.5, 0.75], ["Se", "8g", 0.2462, 0.2485, 0.6235]], "relaxed_in": "r²SCAN+rVV10", "starting_structure": "a calculated one from the Alexandria database"}, "ground_state": {"method": "r²SCAN+rVV10", "program": "dft", "energy_above_hull_meV_per_atom": 92, "magnetic_order": "none"}, "notes_on_the_results": {"notes": ["At In, a coarser mesh of k-points changes the gradient by 9%.", "By Löwdin's projections, In's p orbital along the axis of Vzz holds 0.54 electrons, and the two across it 0.53 each on average. These counts move charge from anions to cations, so they compare only between sites with like neighbours, and to about 0.03 electron. In our tests an imbalance of under 0.2 electron followed the gradient poorly.", "At Ag1, Ag2, Mg and Se, a coarser mesh of k-points may change the gradient by up to a quarter, or by 0.04 × 10²¹ V/m² where it is small.", "At Mg the asymmetry comes out as 0.00, and 25Mg's coupling and highest NQR line as 0.126 and 0.038 MHz. Only Vzz is given as a value, and it shows only that the gradient is near zero, since in a metal so small a one may be mostly the k-mesh's noise."]}, "run_times": {"this_property": ["r²SCAN+rVV10 single point with electric field gradients, 2 runs (8 atoms): 24 s (864 k-points) and 37 s (2,000 k-points) on 16 vCPUs (AMD EPYC).", "r²SCAN+rVV10 single point (8 atoms, 432 k-points): 18 s on 16 vCPUs (AMD EPYC).", "Together these used 21 vCPU-minutes."]}}